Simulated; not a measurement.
{"material": "amorphous Si₃₈B₃₂Al₃₀ oxide", "family": "silicate glasses and oxynitrides", "design": {"base": "Si", "second": "Al", "second_percent": 30, "third": "B", "third_percent": 32, "fourth": null, "fourth_percent": 0, "nitrogen": 0}, "nominal_atomic_percent": {"Al": 11.15, "B": 11.9, "O": 62.83, "Si": 14.13}, "method": "One cell of this glass, which learned potentials quenched from the melt and DFT then relaxed. One cell's values scatter about the glass's. Springs kept the hot anions from pairing. So fast a quench leaves more disorder than a real glass has, and the composition may really crystallise or unmix. VASP then calculated the cells in r²SCAN+rVV10 at one k-point, without spin. A cell counts as relaxed if no force is over 0.15 eV/Å. A learned potential proposes how the ions follow a strain or a field, and directions in which it slides are pinned. That can leave one cell's modulus a fifth too high. The moduli are Voigt's averages, an upper bound. Neighbours are counted within 1.32 times the cation's usual distance to its three nearest anions, and their means are over the cations. The mean bond length averages each kind of bond's median. The formation energy is from the elements' crystals and molecules, whose runs had their own cutoff and k-meshes, with no correction. The electrons' responses are plain r²SCAN's. The spectrum is of independent electrons on a finer mesh, with the empty bands raised by HSE06's shift. Tauc's line is fitted where α is 30,000 to 200,000 per cm, and no gap is given where it ends well below the cells' lowest transitions. The index is at 633 nm, from ε∞ in a finite field, with that spectrum's dispersion.", "check_against_measurements": {"summary": "Against measurements on dense films and bulk glasses of oxides and oxynitrides, this method's mean error, and its root-mean-square error in a change, were: density 1% low and 5% (45 cases); Young's modulus 18% low and 21% (29 cases); index 1% high and 3% (34 cases); dielectric constant κ 3% low and 37% (76 cases); Tauc gap 13% low and 23% (31 cases, and 1 with no value). Over amorphous materials of all sorts, they were 1% high and 2% for 50 bond lengths, and 1% high and 13% for 53 coordination numbers. No formation energy or thermal conductivity was compared.", "properties": {"density": {"bar": "met", "least_change_taken_as_resolved": "12%"}, "Young's modulus": {"bar": "missed, with an error in a change of 21% (23% among films), against a bar of 11% and 64% for predicting no change", "least_change_taken_as_resolved": "26%"}, "refractive index": {"bar": "missed, with an error in a change of 4.1% among films, against a bar of 3.5% and 19% for predicting no change", "least_change_taken_as_resolved": "7%"}, "dielectric constant κ": {"bar": "missed, with an error in a change of 37% (45% among films), against a bar of 15% and 90% for predicting no change", "least_change_taken_as_resolved": "57%"}, "Tauc gap": {"bar": "missed, with an error in a change of 23%, against a bar of 9% and 39% for predicting no change", "least_change_taken_as_resolved": "26%"}, "mean bond length": {"bar": "missed, with an error in a change of 2.7% among films, against a bar of 2% and 22% for predicting no change", "least_change_taken_as_resolved": "4%"}, "mean coordination number": {"bar": "missed, with an error in a change of 13% (15% among films), against a bar of 10% and 69% for predicting no change", "least_change_taken_as_resolved": "17%"}}}, "atoms_in_the_cell": {"Al": 12, "B": 12, "O": 64, "Si": 14}, "density_g_per_cm3": 2.284, "youngs_modulus_gpa": 57.638, "mean_coordination": 3.763, "mean_bond_length_angstrom": 1.603, "formation_energy_ev_per_atom": -2.85, "static_dielectric_constant": 4.787, "refractive_index": 1.515, "tauc_gap_ev": 6.626, "bulk_modulus_gpa": 37.125, "shear_modulus_gpa": 23.218, "electronic_dielectric_constant": 2.267, "hse06_gap_between_levels_at_gamma_ev": 5.938, "failures": [], "structure_from_the_learned_potential": {"cubic_cell_side_angstrom": 11.119, "positions_angstrom": {"Al": [[9.804, 0.338, 2.502], [4.82, 6.594, 10.905], [8.277, 4.048, 6.947], [0.284, 7.049, 0.639], [7.546, 1.024, 7.788], [5.118, 10.78, 7.44], [5.011, 2.236, 9.354], [6.947, 9.163, 6.24], [0.687, 1.926, 6.633], [9.764, 5.773, 9.343], [4.779, 9.626, 1.677], [8.018, 4.46, 3.648]], "B": [[3.036, 0.507, 5.762], [5.182, 4.438, 7.66], [4.398, 5.304, 4.093], [6.905, 2.041, 0.736], [3.164, 3.456, 2.722], [2.96, 7.856, 1.338], [2.143, 5.973, 4.769], [0.075, 1.511, 0.231], [1.82, 9.739, 2.504], [5.059, 9.234, 9.724], [7.846, 6.861, 2.085], [1.984, 3.192, 0.493]], "O": [[8.742, 1.025, 9.036], [3.717, 0.349, 4.58], [3.336, 6.137, 10.15], [6.487, 9.582, 1.234], [3.426, 6.223, 4.348], [7.089, 10.46, 7.397], [8.26, 9.315, 10.331], [1.94, 3.846, 10.426], [1.861, 4.956, 5.616], [5.206, 3.843, 8.855], [10.056, 8.048, 4.425], [3.482, 0.323, 6.973], [10.404, 10.053, 9.12], [1.838, 5.316, 8.22], [5.68, 5.577, 4.519], [5.745, 1.166, 8.226], [4.91, 9.395, 3.384], [1.691, 0.924, 5.371], [7.765, 7.339, 0.827], [9.264, 9.865, 2.685], [2.967, 3.623, 1.392], [4.139, 4.189, 3.352], [2.432, 2.562, 3.465], [4.404, 0.322, 1.632], [10.951, 0.811, 7.53], [7.971, 9.557, 4.941], [8.815, 1.318, 3.774], [9.583, 7.462, 9.016], [0.87, 8.977, 3.03], [1.963, 7.034, 1.161], [10.236, 0.902, 0.974], [5.823, 8.114, 10.244], [4.816, 9.377, 8.458], [6.906, 3.134, 3.645], [6.249, 0.569, 4.146], [2.819, 9.223, 1.69], [4.616, 10.118, 10.71], [1.979, 2.899, 7.203], [0.438, 5.942, 10.307], [9.605, 3.783, 3.442], [0.093, 1.37, 10.016], [3.681, 1.491, 10.223], [6.754, 7.426, 6.275], [9.376, 4.772, 8.005], [5.317, 9.888, 5.849], [1.151, 6.751, 4.348], [8.024, 5.124, 5.342], [7.814, 2.423, 6.777], [0.008, 1.404, 3.472], [1.868, 11.078, 2.708], [7.414, 3.273, 0.614], [6.059, 5.438, 0.04], [10.662, 6.752, 2.199], [7.874, 7.552, 3.22], [6.389, 4.941, 7.119], [7.206, 1.24, 1.791], [7.756, 5.44, 2.11], [8.811, 5.208, 10.715], [4.307, 7.653, 1.148], [1.081, 2.246, 0.883], [4.064, 4.612, 6.905], [5.976, 1.567, 10.91], [10.6, 2.728, 5.638], [10.698, 8.488, 0.052]], "Si": [[8.77, 8.824, 3.809], [1.953, 5.357, 9.83], [6.631, 5.941, 5.788], [0.123, 7.567, 3.452], [2.426, 4.404, 7.025], [10.034, 2.465, 4.199], [7.509, 4.882, 0.421], [1.657, 1.19, 3.695], [5.089, 10.577, 4.396], [9.779, 8.797, 9.887], [7.182, 1.6, 3.387], [7.158, 8.681, 0.147], [4.555, 0.599, 0.097], [10.272, 0.539, 8.945]]}}, "structure_relaxed_by_dft": {"cubic_cell_side_angstrom": 11.08, "positions_angstrom": {"Al": [[9.777, 0.336, 2.49], [4.809, 6.568, 10.862], [8.264, 4.03, 6.915], [0.258, 6.997, 0.649], [7.513, 1.029, 7.769], [5.093, 10.754, 7.417], [4.982, 2.232, 9.337], [6.925, 9.146, 6.222], [0.674, 1.929, 6.613], [9.751, 5.755, 9.305], [4.735, 9.577, 1.666], [7.99, 4.45, 3.632]], "B": [[3.008, 0.505, 5.753], [5.179, 4.425, 7.64], [4.408, 5.29, 4.071], [6.893, 2.019, 0.72], [3.189, 3.433, 2.708], [2.938, 7.795, 1.336], [2.145, 5.944, 4.739], [0.082, 1.524, 0.23], [1.798, 9.692, 2.48], [5.027, 9.202, 9.702], [7.817, 6.836, 2.083], [2.01, 3.184, 0.481]], "O": [[8.693, 1.033, 9.035], [3.677, 0.338, 4.562], [3.325, 6.153, 10.088], [6.448, 9.556, 1.243], [3.427, 6.202, 4.317], [7.073, 10.43, 7.383], [8.226, 9.301, 10.291], [1.954, 3.849, 10.378], [1.87, 4.909, 5.572], [5.192, 3.84, 8.843], [10.011, 8.027, 4.435], [3.459, 0.327, 6.963], [10.386, 10.032, 9.112], [1.829, 5.31, 8.167], [5.693, 5.572, 4.498], [5.716, 1.182, 8.19], [4.86, 9.338, 3.373], [1.67, 0.932, 5.359], [7.749, 7.329, 0.831], [9.235, 9.82, 2.658], [3.012, 3.593, 1.368], [4.157, 4.166, 3.345], [2.432, 2.554, 3.444], [4.368, 0.32, 1.649], [10.874, 0.815, 7.489], [7.918, 9.551, 4.906], [8.786, 1.303, 3.766], [9.543, 7.443, 8.979], [0.852, 8.928, 3.01], [1.937, 6.971, 1.175], [10.196, 0.92, 0.968], [5.802, 8.084, 10.218], [4.794, 9.357, 8.437], [6.883, 3.124, 3.628], [6.203, 0.569, 4.125], [2.793, 9.174, 1.659], [4.571, 10.072, 10.696], [1.982, 2.877, 7.194], [0.428, 5.922, 10.255], [9.571, 3.767, 3.398], [0.102, 1.394, 9.969], [3.64, 1.488, 10.19], [6.749, 7.411, 6.279], [9.369, 4.736, 7.979], [5.293, 9.857, 5.832], [1.143, 6.719, 4.333], [8.026, 5.107, 5.326], [7.794, 2.406, 6.734], [0.01, 1.4, 3.456], [1.843, 11.027, 2.693], [7.409, 3.247, 0.582], [6.041, 5.413, 0.044], [10.586, 6.708, 2.205], [7.837, 7.515, 3.227], [6.393, 4.916, 7.098], [7.197, 1.224, 1.78], [7.723, 5.414, 2.096], [8.8, 5.21, 10.684], [4.291, 7.599, 1.158], [1.095, 2.251, 0.878], [4.064, 4.6, 6.88], [5.938, 1.554, 10.873], [10.562, 2.744, 5.618], [10.653, 8.448, 0.069]], "Si": [[8.732, 8.798, 3.797], [1.948, 5.355, 9.777], [6.634, 5.929, 5.774], [0.105, 7.529, 3.453], [2.428, 4.384, 6.989], [10.001, 2.461, 4.178], [7.494, 4.855, 0.415], [1.661, 1.183, 3.678], [5.053, 10.529, 4.373], [9.743, 8.773, 9.86], [7.156, 1.588, 3.376], [7.133, 8.664, 0.155], [4.512, 0.598, 0.113], [10.226, 0.552, 8.923]]}}, "run_times": ["melt and quench on the learned potential PET-MAD-S 1.6 (with VASP's single points, to correct its pressure), 4 runs (97 to 102 atoms): 2,565 to 8,352 s each on 4 vCPUs (AMD EPYC, Intel Xeon).", "r²SCAN+rVV10 relaxation in VASP, 6 runs (97 to 102 atoms): 242 to 401 s each on 16 vCPUs (AMD EPYC).", "r²SCAN response to a field in VASP, 4 runs (97 to 102 atoms): 1,036 to 1,810 s each on 16 vCPUs (AMD EPYC).", "r²SCAN+rVV10 force constants in VASP, 4 runs (97 to 102 atoms): 503 to 713 s each on 16 vCPUs (AMD EPYC).", "r²SCAN+rVV10 elastic constants in VASP, 6 runs (97 to 102 atoms): 629 to 1,206 s each on 16 vCPUs (AMD EPYC, Intel Xeon).", "HSE06 levels in VASP, 4 runs (97 to 102 atoms): 135 to 158 s each on 16 vCPUs (AMD EPYC, Intel Xeon).", "r²SCAN optical spectrum in VASP, 4 runs (97 to 102 atoms): 334 to 415 s each on 16 vCPUs (AMD EPYC, Intel Xeon).", "melt and quench on the learned potential PET-MAD-S 1.6, 2 runs (97 to 102 atoms): 2,773 to 7,782 s each on 4 vCPUs (AMD EPYC, Intel Xeon).", "r²SCAN response to a field in VASP (again, by damped steps, as the Born charges had missed their sum rule) (102 atoms): 1,455 s on 16 vCPUs (Intel Xeon)."]}